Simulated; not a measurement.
{"formula": "Cs3Br3F", "space_group": "C2/m", "property": "refractive index and optical absorption", "method": {"name": "r²SCAN+rVV10 by independent particles, moved to HSE06's gap, without excitons, local fields, phonons or spin–orbit coupling", "program": "dft", "known_error": "In our tests on 54 crystals with direct gaps over 1.2 eV, it missed the refractive index measured below the gap by 3% on average, while Abbe numbers were about a quarter too high, and absorption near the edge was often only half the measured."}, "notes": ["Local fields, which are strong in a molecule or a molecular ion, would lower the index most along its bonds, and can halve the birefringence.", "The onsets share the error of HSE06's gap. In our tests on 150 semiconductors to which it gave 1 to 4 eV, HSE06 missed the measured gap by 0.3 eV on average, and was up to about 1 eV too narrow in ionic ones.", "Coordinates of k are in the reciprocal axes of the conventional cell.", "The remaining notes are on the crystal's structure and ground state.", "The gap of a halide in r²SCAN+rVV10 is typically 25 to 35% too narrow, by our tests."], "caution": "Some of these results are doubtful; see the notes after them.", "values": {"refractive_index_at_long_wavelengths": 1.74, "electronic_permittivity": 3.01, "refractive_index_at_589_nm": 1.95, "refractive_index_at_589_nm_by_polarisation": {"perpendicular to the bc plane": 1.64, "along b": 1.89, "along c": 2.27}, "birefringence_at_long_wavelengths": 0.292, "birefringence_at_589_nm": 0.628, "abbe_number": null, "onset_of_direct_absorption_at_1_per_μm_eV": 2.39, "onset_above_band_gap_eV": 0.06, "onset_of_direct_absorption_at_10_per_μm_eV": 2.4, "direct_absorption_at_589_nm_per_μm": 0, "efficiency_of_an_ideal_solar_cell_0.5_μm_thick_by_direct_absorption_percent": 13.8}, "structure": {"cell": {"a": 9.572, "b": 14.387, "c": 8.375, "beta": 106.44}, "sites": [["Cs", "4i", 0.1524, 0, 0.3239], ["Cs", "8j", 0.2396, 0.176, 0.7484], ["Br", "4g", 0, 0.1697, 0], ["Br", "4h", 0, 0.3544, 0.5], ["Br", "4i", 0.4767, 0, 0.1316], ["F", "4i", 0.1383, 0, 0.6571]], "relaxed_in": "r²SCAN+rVV10", "starting_structure": "a calculated one from the Alexandria database"}, "ground_state": {"method": "r²SCAN+rVV10", "program": "dft", "energy_above_hull_meV_per_atom": 101, "magnetic_order": "none"}, "notes_on_the_results": {"notes": ["Every transition is moved up by 0.80 eV, which makes the least direct gap 2.39 eV, as in HSE06. The band gap in HSE06 is 2.33 eV, and without phonons nothing is absorbed between the two.", "The transition across r²SCAN+rVV10's least direct gap, at the zone-boundary point k = (0, 1, 0), is weak: its Kane energy 2|p|²/m is 0.09 eV, as a mean over polarisations. No transition at that point up to 3.0 eV higher has a mean Kane energy of 1 eV. But absorption is strong just above that gap, so the transition across the least direct gap doesn't describe the edge.", "Some polarisation reaches 1 per μm at 2.39 eV, but from 3.90 to 5.74 eV none does, and only at 5.93 eV do they all. The first polarisation lies along b and the last at 31° from c, 90° apart. In between, the strongest absorption falls back to 0.00 per μm, at 4.05 eV.", "Up to 9 eV, the mean ε₂, smoothed by 0.1 eV, has peaks of 2.8 at 2.7 eV and 4.3 at 7.2 eV.", "The mean index rises by 0.1602 from 656 to 486 nm, for an Abbe number of 5.9, which doesn't count, since the crystal absorbs at or near those wavelengths.", "Sunlight (AM1.5G) offers 8.5 mA/cm² above the band gap of 2.33 eV, of which a film 500 nm thick on a mirror, with no reflection at its front, absorbs 7.4 by direct transitions. With only the radiative loss of a perfect absorber with that gap, a film's efficiency would be 13.8%.", "A weaker band lies below the main absorption, and the onset at 1 per μm may be either's."]}, "run_times": {"this_property": ["HSE06 single point with band energies (14 atoms, 3×3×3 k-mesh, bands at 6 k-points): 36 s on 32 vCPUs (Intel Xeon).", "r²SCAN+rVV10 single point with independent-particle optics (14 atoms, 36 k-points, 148 bands, k·p interpolation between the k-points): 1.8 min on 4 vCPUs (Intel Xeon).", "r²SCAN+rVV10 single point with independent-particle optics (14 atoms, 36 k-points, 1 k-point for the optics, 31 empty bands): 74 s on 4 vCPUs (Intel Xeon).", "Together these used 31 vCPU-minutes."]}}